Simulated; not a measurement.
{"film": "amorphous Ga–Zn oxide (Ga:Zn = 1:5)", "defect": "a proton", "series": "Protons in whole cells of amorphous In–Ga–Zn oxides, from film to film", "method": "Plane-wave PAW DFT in our DFT code, at the one k-point (¼, ¼, ¼) and at the film's own fixed lattice. r²SCAN found the structures, with the middle of a smooth cutoff at 330 eV in the searches and then at 540 eV. HSE06, DD-PBE0 and HISS are single points at those structures, at 510 eV. DD-PBE0 has 1/ε∞ = 0.288 of exact exchange, by the film's calculated ε∞, and HISS is a double range-separated hybrid. An even number of electrons was relaxed without spin, and then tested for a lower magnetic state in r²SCAN, but not in the hybrids. \"HSE06, relaxed\" has each structure converged again in HSE06. The search alone was at the k-point (½, ½, ½). A site is named by the metals about its O in the perfect film. The proton was relaxed from three starts on every O, and from more on the lower ones, with no anneal of the film. The hydride was relaxed in holes throughout the cell, and again about the lowest. A minimum or a hop wasn't kept if its atoms that move over 0.5 Å are 20 or more, and form a chain across the cell, and so join their own images. A glass can relax for good when it's disturbed. So at low or limiting minima the defect was undone and the film relaxed, and any gain of over 0.05 eV was added back there, and at each minimum that is nearer to that film than to the first. That test can miss a gain, so a low site may still owe some of its depth to one. It can also find a gain that a form hadn't taken, which puts that form too high. At −1, H was also searched throughout the cell as a hydroxyl beside two electrons that metals trap, mostly by drawing two metals together as the O between them made way. That search was at (¼, ¼, ¼), and passed over any form whose undoing left the glass itself lower. Each such form has its own correction for images. It had no hops, so how fast it arises is unknown. Hops between those minima were then tried in rounds, the likeliest to carry the flow first, by nudged elastic bands or from guessed saddles, and each saddle was converged and relaxed down both sides. It gets the lesser of their gains, and lies no lower than either. A converged elastic band also joins its own ends, at its top, and a low one that failed to was run longer, with twice the images. A band can step over a narrow saddle or a gain, or pass through a minimum or a hop that spans the cell, and so may join its ends too low. The search paired only minima whose O lie within 3.5 Å in the perfect film, and tried at most two hops between two O. But the film can shift two O together, so a last stage also allowed pairs whose O lie further apart, and any hop that was guessed to be low. It tried those that were likely to lower the way across, in up to six rounds. The long-range barrier is the top of the lowest way that was found from a site to its own periodic image, over the cell's lowest site, without the zero-point energy. The diffusivity D is that of one defect in equilibrium on the whole periodic network, as the mean of three axes. The search aims at the lowest way in any direction, so D is often that of one channel, which repeats from cell to cell. Rates are from harmonic transition-state theory with quantum modes and no thermal expansion, times Skodje and Truhlar's tunnelling factor for a parabolic barrier. A prefactor is one saddle's rate divided by exp(−barrier/kT), so it includes the zero-point energy, which the barrier leaves out. Every method's rate has r²SCAN's prefactor, in which any other mode within 15 cm⁻¹ of zero counts as 15. The modes are the whole cell's, at the search's settings. A site's share of the time includes its vibrations' free energy, and a rate from the lowest site counts only for that site's share. Only the sites and saddles that matter most were converged at 540 eV, and have their own hybrids and modes. The rest keep the search's energies, moved as those moved on average, though a hybrid can reorder them by a few tenths of an eV. A linear fit of ours, of the hybrids' energies to interatomic distances, then picked any further minima of charge +1 that a hybrid might put under the lowest, and up to three of those were converged too. One was passed over if it lay in another relaxed film, or if its own or a neighbour's undoing showed a gain in r²SCAN, or by that fit one of over half its depth in a hybrid. No value is the fit's. It also picked saddles to converge, where their assumed heights made a hybrid's way across seem too low or too high. A step's free energy is never taken as lower than that of either end. Where unconverged minima more than halved D in that way, the weightiest were converged too. A missed hop would make D too low, and a missed deeper site too high. A real film also has rarer and deeper sites than one cell, and other defects that trap, so fewer defects should move more slowly there. A formation energy has the Fermi level at the same method's conduction edge, with the atoms at rest, counts O from ½O₂ and H from ½H₂, and has Kumagai and Oba's correction for a charge's images, as the mean over the cell's converged structures at that charge. The level is the Fermi level at which the lowest forms that were found at the two charges tie, wherever they lie in the cell. It's counted from that edge, so one in the gap is negative. D at the edge is for the Fermi level at the conduction edge, if the proton freely becomes the cell's lowest hydride or, where that was searched, its lowest hydroxyl beside two trapped electrons, which are assumed not to move. It counts H's own three modes in each. A hydride can in fact hop, which may raise it by several decades where the (+1/−1) level is in the gap, while a lower form at −1 would lower it. In, Ga and Zn count as bonded to O within 2.65, 2.35 and 2.5 Å, and to H within 2.45, 2.2 and 2.25. A bond to O is broken or made if it passes that by 0.15 Å on both sides.", "film's_making": "The film is modelled by 7 cubic, periodic and stoichiometric cells of 150 atoms, with no surface and no hydrogen of their own. A learned potential cooled each from a melt, at 30 K/ps from 1,900 to 700 K, at no pressure. Most compositions were cooled more slowly, but those like this one then tend to crystallise. 1 more of this film's cells was dropped for beginning to crystallise. r²SCAN relaxed the cells to zero pressure, though a cube keeps a shear stress of about 1 GPa, and aged them: it put a vacancy (neutral, and +2) or a proton at each O, or a hydride beside each metal atom, relaxed, undid that and relaxed again, and kept any form that was over 0.04 eV lower with no O–O or metal–metal bond. A wider search can still find lower ones. A sputtered or ALD film isn't made so, and its structure may differ.", "known_errors": "In six cells of different compositions, r²SCAN's search went on with more starts at every O and about 70% more hops, but within its limits on which minima it pairs. That moved the barrier by at most 0.04 eV (3%), and D at 300 °C by at most 0.4 of a decade. An anneal by a learned potential, of 32 ps at up to 900 K, then led to a deeper site in two, by 0.12 and 0.18 eV (9 and 15% of the barrier, and about a decade in D), or in all six, by up to 0.5, if changes that span the cell count. In 14 cells the lowest site and the two weightiest saddles were converged again in a cell eight times as large, in r²SCAN at the lower cutoff and with no new search. The heights of 27 saddles moved by 0.12 eV (root mean square; 9% of the mean barrier), and by up to 0.3, while 1 didn't converge. None of those cells was of lowered density. Some of a site's depth in a hybrid may be a gain of the film's that r²SCAN lacks. The remaining tests were of single hops in such films. At the full cutoff and with opposite finite differences, 12 hops' r²SCAN prefactors moved by 0.08 of a decade (root mean square; 20%), but the harmonic approximation itself wasn't tested. At the same structures, 31 r²SCAN barriers differed in VASP by 0.05 eV (root mean square; 6%). Against the RPA at the same structures, 36 barriers of defects with H were on average 12% lower in r²SCAN, and 7 to 8% in HSE06 and DD-PBE0, while HISS's scattered by 12%. For 24 of bare vacancies, the root mean square difference was 5% in HSE06 and DD-PBE0, 10% in r²SCAN and 14% in HISS.", "lab_check": "For H⁺ in crystalline In₂O₃, HSE06's diffusivity at 450 °C was 6 times the measured one, within our bar of 30 times, but its activation energy was 44% (0.21 eV) too high, which misses our bar of 25%. In amorphous InGaZnO₄, HSE06's diffusivity (a geometric mean of eight cells) was off from four measured ones by a factor of 12 (from the logarithms' root mean square), within the bar of 30, being about 12 times too low at 100 °C and 19 times too high at 400. Its activation energy was 54% (0.44 eV) over the slope through those four, which misses the bar of 25%, and the other methods' were 46 to 68% over. The search was widened after the first comparison, in which HSE06 had a factor of 14 and 61%. The four are from one study, by way of a later paper's figure, of films rich in H whose ratio we took to be 1:1:1, and don't lie on one line: deuterium's slope up to 200 °C is 0.89 eV, and H's from 300 °C is 1.29. In crystalline ZnO, where we set no bar as measured slopes disagree, HSE06's diffusivity at 300 °C was about 85 times two measured ones, which traps may lower. Models of films' anneals and transistors' drift that were built on like calculations have missed their tests against measurements.", "cell": {"name": "cell 4", "atoms": "Ga12 Zn60 O78", "side_Å": 12.46, "film's_density_g/cm³": 5.27, "defects_per_cm³": "5e+20"}, "search": "360 relaxations and 360 tried hops gave 325 minima and 270 saddles that were kept. Of those, 5 sites and 13 tops were converged at 540 eV and kept, which in r²SCAN at 300 °C have 96% of the defect's time and 86% of the resistance. The main ones are given.", "lowest_sites": [{"site": "O 104 (GaZn3)", "hydrogen": [{"nearest_O_Å": 1.019, "next_O_Å": 1.54, "between_those_O_Å": 2.54, "nearest_O's_metals": "Ga at 1.89 Å (4 O), Zn at 2.00 Å (4 O), Zn at 2.09 Å (5 O)", "Bader_charge_e": 0.64}], "film's_change": {"furthest_move": "Zn by 0.69 Å", "move_over_0.5_Å": "1 Zn", "bonds_broken": "1 Zn–O"}, "over_the_lowest_eV": {"r²SCAN": 0.0, "HSE06": 0.0, "DD-PBE0": 0.0, "HISS": 0.0, "HSE06, relaxed": 0.0}, "share_of_the_defect's_time_in_r²SCAN": {"100 °C": "95%", "400 °C": "67%"}}, {"site": "O 86 (Zn4)", "hydrogen": [{"nearest_O_Å": 0.993, "next_O_Å": 1.67, "between_those_O_Å": 2.65, "nearest_O's_metals": "Zn at 1.94 Å (4 O), Zn at 2.01 Å (4 O), Zn at 2.10 Å (4 O)", "Bader_charge_e": 0.62}], "film's_change": {"furthest_move": "Zn by 1.19 Å", "move_over_0.5_Å": "1 Zn and 2 O", "bonds_broken": "1 Zn–O", "bonds_made": "1 Zn–O"}, "over_the_lowest_eV": {"r²SCAN": 0.09, "HSE06": 0.12, "DD-PBE0": 0.13, "HISS": 0.18, "HSE06, relaxed": 0.12}, "share_of_the_defect's_time_in_r²SCAN": {"100 °C": "2%", "400 °C": "6%"}}], "lowest_way_across_in_r²SCAN": {"steps": 13, "sites": "O 127 (Zn4), O 107 (Zn3), O 88 (Zn4), O 86 (Zn4), O 141 (GaZn2), O 139 (Zn4), O 117 (Zn4), O 127 (Zn4)"}, "limiting_steps": [{"step": "the proton turns on its O", "top": "a saddle", "sites": ["Zn4"], "H_moves_Å": 2.43, "film's_change": {"furthest_move": "O by 0.47 Å"}, "hydrogen": [{"nearest_O_Å": 0.96, "next_O_Å": 2.07, "between_those_O_Å": 2.85, "nearest_O's_metals": "Zn at 1.94 Å (4 O), Zn at 1.97 Å (4 O)", "Bader_charge_e": 0.54}], "atoms_within_3.5_Å_of_the_moving_H_xyz": "H 0.00 0.00 0.00; O -0.76 0.20 0.55; O 0.98 0.89 -1.59; Zn 2.08 0.63 0.02; Zn 0.49 -1.24 -1.93; Zn -2.23 -0.70 -0.38; O 0.89 -2.18 -0.33; Zn -0.57 -0.33 2.41; O -1.45 -1.25 -2.13; Zn -0.48 -2.79 0.86; Zn -0.47 1.94 -2.21; O 1.94 2.31 0.92; O 2.86 -0.55 1.25", "imaginary_wavenumber_cm⁻¹": 315, "over_the_lowest_site_eV": {"r²SCAN": 1.01, "HSE06": 1.03, "DD-PBE0": 1.02, "HISS": 0.99, "HSE06, relaxed": 1.03}, "prefactor_from_r²SCAN's_lowest_site_THz": {"100 °C": 6.1, "200 °C": 7.7, "300 °C": 9.0, "400 °C": 10.0}, "share_of_the_network's_resistance_in_r²SCAN": {"100 °C": "69%", "400 °C": "43%"}, "sets_the_barrier_in": ["r²SCAN", "HSE06", "DD-PBE0", "HSE06, relaxed"]}, {"step": "the film rearranges about the defect", "top": "a saddle", "sites": ["GaZn2"], "H_moves_Å": 1.09, "film's_change": {"furthest_move": "Zn by 1.45 Å", "move_over_0.5_Å": "1 Zn", "bonds_broken": "1 Zn–O", "bonds_made": "1 Zn–O"}, "hydrogen": [{"nearest_O_Å": 1.003, "next_O_Å": 1.74, "between_those_O_Å": 2.67, "nearest_O's_metals": "Ga at 2.00 Å (4 O), Zn at 2.00 Å (4 O), Zn at 2.04 Å (3 O)", "Bader_charge_e": 0.63}], "atoms_within_3.5_Å_of_the_moving_H_xyz": "H 0.00 0.00 0.00; O -0.53 0.82 -0.23; O 1.41 -1.01 -0.13; Zn 0.95 1.22 -1.58; Ga -0.77 1.77 1.51; Zn -2.19 0.41 -1.28; Ga 0.74 -2.37 0.88; O 1.02 1.73 1.90; O 0.13 -1.53 2.39; O 2.64 1.40 -0.66; Ga 3.10 -0.34 -0.18; O -0.58 -3.15 -0.19; O -3.01 -1.05 -0.42; Zn 1.18 -0.01 3.04; Ga 2.00 2.61 0.59; O -1.66 1.04 2.90", "imaginary_wavenumber_cm⁻¹": 61, "over_the_lowest_site_eV": {"r²SCAN": 1.11, "HSE06": 1.18, "DD-PBE0": 1.19, "HISS": 1.22, "HSE06, relaxed": 1.18}, "prefactor_from_r²SCAN's_lowest_site_THz": {"100 °C": 3.3, "200 °C": 3.8, "300 °C": 4.1, "400 °C": 4.4}, "share_of_the_network's_resistance_in_r²SCAN": {"100 °C": "6%", "400 °C": "14%"}}, {"step": "the proton turns on its O", "top": "a saddle", "sites": ["Ga2Zn"], "H_moves_Å": 1.49, "film's_change": {"furthest_move": "Zn by 1.09 Å", "move_over_0.5_Å": "1 Zn", "bonds_broken": "3 Zn–O", "bonds_made": "1 Zn–O"}, "hydrogen": [{"nearest_O_Å": 0.978, "next_O_Å": 1.97, "between_those_O_Å": 2.72, "nearest_O's_metals": "Ga at 1.93 Å (4 O), Ga at 1.95 Å (4 O), Zn at 2.45 Å (3 O)", "Bader_charge_e": 0.61}], "atoms_within_3.5_Å_of_the_moving_H_xyz": "H 0.00 0.00 0.00; O 0.27 0.84 -0.42; O 0.76 -1.81 -0.05; O -0.59 0.39 2.20; Zn 1.47 -0.99 -1.53; Ga 1.69 1.46 0.75; Zn -0.74 -1.52 1.75; Ga -1.10 1.52 -1.60; O 2.72 0.00 0.89; O -2.32 -1.72 0.73; Zn -2.94 -0.40 -0.52; Zn -2.16 1.38 1.60; O -2.43 1.78 -0.36; O -2.02 0.08 -2.26; Zn 2.07 -1.70 1.57; O 1.99 0.20 -2.86", "imaginary_wavenumber_cm⁻¹": 79, "over_the_lowest_site_eV": {"r²SCAN": 1.06, "HSE06": 1.16, "DD-PBE0": 1.2, "HISS": 1.28, "HSE06, relaxed": 1.17}, "prefactor_from_r²SCAN's_lowest_site_THz": {"100 °C": 39.0, "200 °C": 40.0, "300 °C": 42.0, "400 °C": 44.0}, "share_of_the_network's_resistance_in_r²SCAN": {"100 °C": "6%", "400 °C": "10%"}}, {"step": "the proton turns on its O", "top": "a saddle", "sites": ["Zn4"], "H_moves_Å": 1.74, "film's_change": {"furthest_move": "Zn by 1.48 Å", "move_over_0.5_Å": "2 Zn and 1 O", "bonds_broken": "2 Zn–O", "bonds_made": "1 Zn–O"}, "hydrogen": [{"nearest_O_Å": 0.976, "next_O_Å": 2.02, "between_those_O_Å": 2.7, "nearest_O's_metals": "Zn at 1.92 Å (3 O), Zn at 2.03 Å (5 O), Zn at 2.09 Å (4 O)", "Bader_charge_e": 0.58}], "atoms_within_3.5_Å_of_the_moving_H_xyz": "H 0.00 0.00 0.00; O 0.80 0.14 0.55; O -0.56 -1.78 -0.78; Zn 0.49 -1.82 1.00; Zn -0.47 1.80 -1.36; Zn 0.50 1.08 2.19; O 0.92 0.68 -2.23; Zn 2.28 0.82 -0.75; Zn 0.15 -1.07 -2.51; O -2.16 0.97 -1.62; O -0.57 2.89 0.26; O -1.08 -2.10 2.15; Zn -2.47 -2.05 -0.82; Zn -3.33 0.86 -0.03", "imaginary_wavenumber_cm⁻¹": 47, "over_the_lowest_site_eV": {"r²SCAN": 0.97, "HSE06": 1.01, "DD-PBE0": 1.02, "HISS": 1.04, "HSE06, relaxed": 1.01}, "prefactor_from_r²SCAN's_lowest_site_THz": {"100 °C": 1.8, "200 °C": 2.2, "300 °C": 2.5, "400 °C": 2.7}, "share_of_the_network's_resistance_in_r²SCAN": {"100 °C": "3%", "400 °C": "2%"}, "sets_the_barrier_in": ["HISS"]}], "long-range_barrier_eV": {"r²SCAN": 1.01, "HSE06": 1.03, "DD-PBE0": 1.02, "HISS": 1.04, "HSE06, relaxed": 1.03}, "its_range_across_methods": {"eV": 0.03, "percent_of_their_mean": 3}, "that_barrier_plus_the_lowest_site's_formation_energy_eV": {"r²SCAN": 0.08, "HSE06": 0.32, "DD-PBE0": 0.75, "HISS": 0.63, "HSE06, relaxed": 0.37}, "level_(+1/−1)_between_the_lowest_forms,_with_H⁻_alone_at_−1,_from_the_conduction_edge_eV": {"r²SCAN": 0.62, "HSE06": 0.4, "DD-PBE0": -0.03, "HISS": 0.1, "HSE06, relaxed": 0.38}, "that_level_with_the_lower_of_H⁻_and_a_hydroxyl_beside_two_trapped_electrons_eV": {"r²SCAN": 0.62, "HSE06": 0.4, "DD-PBE0": -0.03, "HISS": 0.1, "HSE06, relaxed": 0.38}, "methods_agree_on_that_one's_sign": false, "diffusivity": {"100 °C": {"log10_of_D_in_cm²/s": {"r²SCAN": -15.2, "HSE06": -15.7, "DD-PBE0": -15.9, "HISS": -16.0, "HSE06, relaxed": -15.7}, "range_in_decades": 0.7, "log10_of_D_at_the_edge": {"r²SCAN": -15.2, "HSE06": -15.7, "DD-PBE0": -18.6, "HISS": -16.0, "HSE06, relaxed": -15.7}, "proton's_over_deuteron's_in_r²SCAN": 1.1}, "200 °C": {"log10_of_D_in_cm²/s": {"r²SCAN": -12.3, "DD-PBE0": -12.8, "HISS": -12.9}, "range_in_decades": 0.7, "log10_of_D_at_the_edge": {"r²SCAN": -12.3, "DD-PBE0": -15.1, "HISS": -13.1}, "proton's_over_deuteron's_in_r²SCAN": 1.0}, "300 °C": {"log10_of_D_in_cm²/s": {"r²SCAN": -10.4, "HSE06": -10.7, "DD-PBE0": -10.9, "HISS": -11.0, "HSE06, relaxed": -10.8}, "range_in_decades": 0.6, "log10_of_D_at_the_edge": {"r²SCAN": -10.4, "HSE06": -10.7, "HSE06, relaxed": -10.8}, "proton's_over_deuteron's_in_r²SCAN": 1.1}, "400 °C": {"log10_of_D_in_cm²/s": {"r²SCAN": -9.1, "HSE06": -9.4, "DD-PBE0": -9.5, "HISS": -9.6, "HSE06, relaxed": -9.4}, "range_in_decades": 0.5, "log10_of_D_at_the_edge": {"r²SCAN": -9.1, "HSE06": -9.4, "HISS": -9.8, "HSE06, relaxed": -9.4}, "proton's_over_deuteron's_in_r²SCAN": 1.1}}, "Arrhenius_fit_of_D": {"activation_energy_eV": {"r²SCAN": 1.02, "HSE06": 1.05, "DD-PBE0": 1.06, "HISS": 1.05, "HSE06, relaxed": 1.05}, "log10_of_D0_in_cm²/s": {"r²SCAN": -1.4, "HSE06": -1.5, "DD-PBE0": -1.6, "HISS": -1.7, "HSE06, relaxed": -1.5}}, "notes": ["The defect was undone at 22 minima of charge +1, and the film gained under 0.05 eV at each.", "At 1 of these sites and saddles the modes failed, or didn't suit a minimum or a saddle, so the others' stand in."], "run_times": ["rough r²SCAN relaxations of a search, in our DFT code, 22 runs (150 atoms): 7 to 13 s each on one H200.", "rough r²SCAN searches for saddles, from guesses or nudged elastic bands, with their descents, in our DFT code, 118 runs (151 atoms): 15 to 100 s each on one H200.", "rough r²SCAN relaxations of a search, in our DFT code (150 atoms): 10 s on one H100.", "rough r²SCAN searches for saddles, from guesses or nudged elastic bands, with their descents, in our DFT code, 2 runs (151 atoms): 39 to 44 s each on one H100.", "rough r²SCAN nudged elastic bands with twice the images, and their saddles and descents, in our DFT code (151 atoms): 45 s on one H200.", "rough r²SCAN relaxations of a search, in our DFT code, 5 runs (150 atoms): 72 to 156 s each on 4 vCPUs (AMD EPYC, Intel Xeon).", "r²SCAN relaxation and single point, in our DFT code, 5 runs (151 atoms): 10 to 14 s each on one H200.", "single points in HSE06, DD-PBE0, HISS, with the search for lower states, in our DFT code, 12 runs (151 atoms): 33 to 41 s each on one H200.", "HSE06 relaxation and single point, in our DFT code, 5 runs (151 atoms): 17 to 27 s each on one H200.", "the whole cell's rough r²SCAN force constants, by finite differences, in our DFT code, 16 runs (151 atoms): 90 to 112 s each on one H200.", "single points in HSE06, DD-PBE0, HISS, with the search for lower states, in our DFT code, 3 runs (151 atoms): 37 to 72 s each on one H100.", "r²SCAN saddle search and single point, in our DFT code, 11 runs (151 atoms): 11 to 16 s each on one H200.", "HSE06 saddle search and single point, in our DFT code, 8 runs (151 atoms): 21 to 30 s each on one H200.", "single points in HSE06, DD-PBE0, HISS, with the search for lower states, in our DFT code, 3 runs (151 atoms): 551 to 667 s each on 16 vCPUs (AMD EPYC).", "HSE06 saddle search and single point, in our DFT code, 3 runs (151 atoms): 369 to 650 s each on 16 vCPUs (AMD EPYC, Intel Xeon).", "the molecule H₂ in each method, in our DFT code (2 atoms): 46 s on one H200.", "r²SCAN saddle search and single point, in our DFT code, 2 runs (151 atoms): 389 to 671 s each on 8 vCPUs (Intel Xeon).", "HSE06 saddle search and single point, in our DFT code, 2 runs (151 atoms): 27 to 38 s each on one H100.", "the whole cell's rough r²SCAN force constants, by finite differences, in our DFT code, 2 runs (151 atoms): 113 to 127 s each on one H100."]}